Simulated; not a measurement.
{"formula": "La2Pd3Ga", "space_group": "Fmmm", "property": "plasma frequency and Fermi velocity", "method": {"name": "r²SCAN", "program": "The DFT code and BoltzTraP2 26.3.1", "known_error": "In our tests on 28 metals, its plasma frequencies missed the measured ones by 13% in the median and were mostly too high, most of all in the magnets Fe and FeSn, at 1.7 and 2.6 times the measured."}, "notes": ["BoltzTraP2 interpolated the bands from 13328 irreducible k-points. The sums over the Fermi surface are at 300 K, without spin–orbit coupling. The plasma frequency is Drude's, unscreened. All electrons are taken to have one mean free path λ, which isn't calculated. Correlations that make electrons heavier are left out."], "structure": {"cell": {"a": 7.775, "b": 9.143, "c": 15.324}, "sites": [["La", "8f", 0.25, 0.25, 0.25], ["La", "8g", 0.2477, 0, 0], ["Pd", "8i", 0, 0, 0.1689], ["Pd", "16m", 0, 0.2351, 0.4123], ["Ga", "8i", 0, 0, 0.3312]], "relaxed_in": "r²SCAN", "starting_structure": "a calculated one from the Alexandria database"}, "values": {"plasma_frequency_eV": 3.32, "rms_fermi_velocity_1e5_m_per_s": 3.91, "resistivity_times_mean_free_path_1e-16_ohm_m2": 19.0, "lowest_plasma_frequency_eV": 2.97, "highest_plasma_frequency_eV": 3.67, "resistivity_times_mean_free_path_along_best_axis_1e-16_ohm_m2": 14.8, "resistivity_times_mean_free_path_along_worst_axis_1e-16_ohm_m2": 24.6}, "ground_state": {"method": "r²SCAN", "program": "dft", "energy_above_hull_meV_per_atom": 49, "magnetic_order": "none"}, "notes_on_the_results": {"notes": ["The plasma frequency is 3.67 eV along c, 3.29 along b and 2.97 along a, with a root mean square of 3.32. On their own k-mesh, these sums have 0.63 states per eV and atom at the Fermi level.", "The resistivity times λ is 14.8 × 10⁻¹⁶ Ω m² along c, 20.2 along b and 24.6 along a, with a harmonic mean of 19.0."]}, "run_times": {"this_property": ["r²SCAN single point with band energies, 34 runs (12 atoms, 189 k-points): from 8 s (bands at 56 k-points) to 2.2 min (bands at 952 k-points) on 16 vCPUs, summing to 31 min.", "BoltzTraP2, band interpolation and Boltzmann transport, 5 runs (12 atoms, 7 bands): from 4 s (56 irreducible k-points) to 40 s (2,293 irreducible k-points) on 4 vCPUs (AMD EPYC), summing to 66 s.", "BoltzTraP2, band interpolation and Boltzmann transport, 2 runs (12 atoms, 7 bands): 2.2 min (6,503 irreducible k-points) and 15 min (13,328 irreducible k-points) on 32 vCPUs (Intel Xeon).", "Together these used 17 vCPU-hours."]}}